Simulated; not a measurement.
{"formula": "IrF4", "space_group": "Fdd2", "property": "surface energy and band edges", "of": {"face": "(1 1 0)", "termination": "half a plane of F, with half a plane of F at 0.60 Å and F at 1.67 Å beneath it as cut"}, "method": {"name": "r²SCAN on a slab, with HSE06 for the band edges that are marked so", "program": "dft", "known_error": "Magnets with a gap are untested, and on ten faces of other crystals ionisation energies were on average 0.8 eV too low in r²SCAN and 0.4 eV off in HSE06, and up to 1.7 and 1.1 too low."}, "notes": ["The slab was started in the crystal's magnetic order, and no other was tried at the face.", "The band edges are the crystal's own, and leave out the face's states in the gap.", "The moments are sizes, for each element's outermost atoms, however deep those lie. Each is within a sphere whose radius is about 0.4 of its atom's shortest bond, so a change in that bond at the face changes the value by that alone.", "The cut isn't flat, but goes round some atoms.", "The cut breaks 5.2 Ir–F (2.02 Å) bonds per nm², for the two new faces together.", "The slab's atoms weren't shaken in DFT, so any distortion that orders the orbitals at the face may have been missed. In our tests with a U on six faces whose ions have a choice of orbitals, shaking lowered two surface energies, by 12 and 23%.", "The slab is bare and stoichiometric. A learned potential (PET-OMat) chose its cut and starting positions, from which r²SCAN relaxed it, with its middle held. A reconstruction may have been missed.", "The remaining notes are on the crystal's structure and ground state.", "The ground state's two gaps alone don't show whether spin–orbit coupling has inverted the bands.", "With spin–orbit coupling a gap in r²SCAN is usually too narrow, unless the bands are inverted, so it needn't be nearer the real one than the gap without.", "The magnetic orders were compared without spin–orbit coupling, which is strong on Ir, and can change which is lowest.", "r²SCAN can choose the wrong magnetic order, or give one to a crystal that really has none."], "caution": "Some of these results are doubtful; see the notes after them.", "values": {"surface_energy_J_per_m2": 0.61, "ionisation_energy_eV": 7.82, "electron_affinity_eV": 7.46, "ionisation_energy_hse06_eV": 8.99, "electron_affinity_hse06_eV": 7.18, "gap_at_face_eV": 0.22, "filled_surface_states_above_valence_top_eV": 0.14, "tensile_surface_stress_averaged_over_directions_N_per_m": 0.2, "outer_atoms_move_out_from_slab_middle_A": {"F": -0.06}, "moment_within_spheres_of_topmost_atoms_μB": {"Ir": 0.43}, "their_moment_within_spheres_in_the_crystal_μB": {"Ir": 0.45}}, "structure": {"cell": {"a": 9.235, "b": 9.684, "c": 5.727}, "sites": [["Ir", "8a", 0, 0, 0], ["F", "16b", 0.1246, 0.1688, 0.9963], ["F", "16b", 0.1232, 0.4196, 0.7175]], "relaxed_in": "r²SCAN", "starting_structure": "a calculated one from the Materials Project", "slab": {"atoms": 60, "thickness_A": 20.0, "surface_cell": {"a": 5.73, "b": 6.69, "gamma": 90.0}}}, "ground_state": {"method": "r²SCAN", "program": "dft", "energy_above_hull_meV_per_atom": 0, "magnetic_order": "ferromagnetic"}, "notes_on_the_results": {"notes": ["The values leave out spin–orbit coupling, which takes the crystal's gap from 0.36 to 0.20 eV, and can move both band edges. If it inverts the bands, the real face may have states that cross the gap.", "The remaining notes are on the crystal's structure and ground state.", "Without a U, the gap in r²SCAN of a compound with moments on an open d shell can be several times too narrow."]}, "run_times": {"this_property": ["The learned potential PET-OMat, first guess at the structure, which DFT may not use (10 atoms): 7 s on 4 vCPUs (Intel Xeon).", "The learned potential PET-OMat, screening and relaxations of candidate slabs, 3 runs (at most 96 atoms): from 1.7 min (1 face) to 4.1 min (13 faces) on 16 vCPUs, summing to 8.8 min.", "r²SCAN relaxation in a fixed cell, 7 runs (spin-polarised, cell with vacuum): from 55 s (40 atoms, 16 k-points, 5 steps) to 4.0 min (50 atoms, 25 k-points, 7 steps) on 16 vCPUs (AMD EPYC), summing to 15 min.", "r²SCAN single point, 11 runs (spin-polarised): from 32 s (40 atoms, 9 k-points, cell with vacuum) to 4.7 min (60 atoms, 81 k-points, cell with vacuum) on 16 vCPUs, summing to 20 min.", "r²SCAN single point, 4 runs (spin-polarised): from 34 s (10 atoms, 252 k-points) to 53 s (30 atoms, 9 k-points, cell with vacuum) on 4 vCPUs (AMD EPYC), summing to 3.0 min.", "r²SCAN single point with band energies, 3 runs (spin-polarised, cell with vacuum): from 2.4 min (60 atoms, 25 k-points, bands at 22 k-points) to 4.3 min (50 atoms, 36 k-points, bands at 38 k-points) on 16 vCPUs (AMD EPYC), summing to 11 min.", "r²SCAN single point with band energies, 2 runs (10 atoms, bands at 1 k-point, spin-polarised): 14 s (63 k-points) and 23 s (189 k-points) on 4 vCPUs (AMD EPYC).", "HSE06 single point with band energies (10 atoms, 63 k-points, bands at 4 k-points, spin-polarised): 47 s on 16 vCPUs (AMD EPYC).", "HSE06 single point, 3 runs (9 k-points, spin-polarised, cell with vacuum): from 25 min (30 atoms) to 61 min (40 atoms) on 16 vCPUs (AMD EPYC), summing to 1.9 h.", "Together these used 46 vCPU-hours.", "These runs were for 3 cuts of its faces together."]}}